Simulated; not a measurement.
{"formula": "La3YS6", "space_group": "R-3", "property": "infrared spectrum", "method": {"name": "r²SCAN+rVV10, from the harmonic vibrations at Γ and the Born charges, with the response to a field in r²SCAN", "program": "dft", "known_error": "In our tests of r²SCAN on 200 measured infrared and Raman lines of 41 crystals, half of the frequencies were within 1.6% and nine in ten within 7%, soft ones worst, but no intensity was compared with a measurement."}, "notes": ["By symmetry, the optical modes are 9Ag + 9Eg, seen in Raman spectra alone; and 10Au + 10Eu, seen in infrared spectra alone.", "Only a few kinds of bond are examined in naming a mode's motion, so it may also stretch others.", "The lines are at their harmonic, transverse frequencies. Stability away from Γ wasn't calculated. Intensities are areas, averaged over directions and for a mole of the formula as it's written. A relative one has the largest as 100, and is null where symmetry forbids the line. Brackets give the direction of the field that is absorbed. Only the main shares of the kinetic energy are given.", "The remaining notes are on the crystal's structure and ground state.", "The gap in r²SCAN+rVV10 is typically 20 to 30% too narrow, by our tests."], "structure": {"cell": {"a": 11.959, "c": 13.935}, "sites": [["La", "18f", 0.0475, 0.2698, 0.2012], ["Y", "3a", 0, 0, 0], ["Y", "3b", 0, 0, 0.5], ["S", "18f", 0.0242, 0.2083, 0.4003], ["S", "18f", 0.0308, 0.1909, 0.8807]], "relaxed_in": "r²SCAN+rVV10", "starting_structure": "a calculated one from the Alexandria database"}, "values": {"infrared_active_lines": 20, "strongest_line_cm-1": 204, "its_intensity_km_per_mol": 1514, "total_intensity_km_per_mol": 5417, "highest_polar_longitudinal_frequency_cm-1": 338, "lines": [{"frequency_cm-1": 48, "symmetry": "Eu (⊥ c)", "relative_intensity": 0, "raman_active": false, "kinetic_energy": "La 63%, S 29%"}, {"frequency_cm-1": 57, "symmetry": "Au (∥ c)", "relative_intensity": 0, "raman_active": false, "kinetic_energy": "La 58%, S 27%"}, {"frequency_cm-1": 76, "symmetry": "Ag", "relative_intensity": null, "raman_active": true, "kinetic_energy": "La 87%"}, {"frequency_cm-1": 83, "symmetry": "Eu (⊥ c)", "relative_intensity": 0, "raman_active": false, "kinetic_energy": "La 54%, Y 29%, S 17%"}, {"frequency_cm-1": 86, "symmetry": "Eg", "relative_intensity": null, "raman_active": true, "kinetic_energy": "La 87%"}, {"frequency_cm-1": 87, "symmetry": "Ag", "relative_intensity": null, "raman_active": true, "kinetic_energy": "La 89%"}, {"frequency_cm-1": 95, "symmetry": "Au (∥ c)", "relative_intensity": 0, "raman_active": false, "kinetic_energy": "La 68%, Y 19%"}, {"frequency_cm-1": 107, "symmetry": "Eg", "relative_intensity": null, "raman_active": true, "kinetic_energy": "La 81%, S 19%"}, {"frequency_cm-1": 115, "symmetry": "Au (∥ c)", "relative_intensity": 0, "raman_active": false, "kinetic_energy": "Y 70%, La 18%"}, {"frequency_cm-1": 120, "symmetry": "Ag", "relative_intensity": null, "raman_active": true, "kinetic_energy": "La 79%, S 21%"}, {"frequency_cm-1": 136, "symmetry": "Eg", "relative_intensity": null, "raman_active": true, "kinetic_energy": "S 53%, La 47%"}, {"frequency_cm-1": 143, "symmetry": "Eu (⊥ c)", "relative_intensity": 0, "raman_active": false, "kinetic_energy": "Y 48%, S 29%, La 23%"}, {"frequency_cm-1": 145, "symmetry": "Eg", "relative_intensity": null, "raman_active": true, "kinetic_energy": "La 63%, S 37%"}, {"frequency_cm-1": 150, "symmetry": "Au (∥ c)", "relative_intensity": 14, "raman_active": false, "kinetic_energy": "S 52%, La 48%"}, {"frequency_cm-1": 158, "symmetry": "Eu (⊥ c)", "relative_intensity": 24, "raman_active": false, "kinetic_energy": "La 44%, S 31%, Y 25%"}, {"frequency_cm-1": 166, "symmetry": "Eu (⊥ c)", "relative_intensity": 5, "raman_active": false, "kinetic_energy": "S 60%, La 23%, Y 18%"}, {"frequency_cm-1": 168, "symmetry": "Ag", "relative_intensity": null, "raman_active": true, "kinetic_energy": "S 84%, La 16%", "motion": "stretches La–S"}, {"frequency_cm-1": 179, "symmetry": "Au (∥ c)", "relative_intensity": 6, "raman_active": false, "kinetic_energy": "S 61%, Y 31%"}, {"frequency_cm-1": 182, "symmetry": "Eu (⊥ c)", "relative_intensity": 25, "raman_active": false, "kinetic_energy": "S 73%", "motion": "stretches La–S"}, {"frequency_cm-1": 184, "symmetry": "Eg", "relative_intensity": null, "raman_active": true, "kinetic_energy": "S 95%", "motion": "stretches La–S"}, {"frequency_cm-1": 189, "symmetry": "Ag", "relative_intensity": null, "raman_active": true, "kinetic_energy": "S 91%"}, {"frequency_cm-1": 199, "symmetry": "Au (∥ c)", "relative_intensity": 38, "raman_active": false, "kinetic_energy": "S 79%", "motion": "stretches La–S"}, {"frequency_cm-1": 204, "symmetry": "Eu (⊥ c)", "relative_intensity": 100, "raman_active": false, "kinetic_energy": "S 72%, Y 20%", "motion": "stretches La–S and Y–S"}, {"frequency_cm-1": 205, "symmetry": "Eg", "relative_intensity": null, "raman_active": true, "kinetic_energy": "S 92%", "motion": "stretches La–S"}, {"frequency_cm-1": 205, "symmetry": "Au (∥ c)", "relative_intensity": 0, "raman_active": false, "kinetic_energy": "S 66%, La 19%, Y 15%", "motion": "stretches La–S"}, {"frequency_cm-1": 212, "symmetry": "Ag", "relative_intensity": null, "raman_active": true, "kinetic_energy": "S 90%", "motion": "stretches La–S"}, {"frequency_cm-1": 215, "symmetry": "Au (∥ c)", "relative_intensity": 5, "raman_active": false, "kinetic_energy": "S 87%"}, {"frequency_cm-1": 223, "symmetry": "Ag", "relative_intensity": null, "raman_active": true, "kinetic_energy": "S 94%", "motion": "stretches La–S"}, {"frequency_cm-1": 229, "symmetry": "Eu (⊥ c)", "relative_intensity": 50, "raman_active": false, "kinetic_energy": "S 82%", "motion": "stretches La–S"}, {"frequency_cm-1": 246, "symmetry": "Eg", "relative_intensity": null, "raman_active": true, "kinetic_energy": "S 93%", "motion": "stretches La–S"}, {"frequency_cm-1": 249, "symmetry": "Au (∥ c)", "relative_intensity": 35, "raman_active": false, "kinetic_energy": "S 81%", "motion": "stretches La–S and Y–S"}, {"frequency_cm-1": 267, "symmetry": "Eu (⊥ c)", "relative_intensity": 24, "raman_active": false, "kinetic_energy": "S 89%", "motion": "stretches Y–S and La–S"}, {"frequency_cm-1": 268, "symmetry": "Eg", "relative_intensity": null, "raman_active": true, "kinetic_energy": "S 98%", "motion": "stretches La–S"}, {"frequency_cm-1": 294, "symmetry": "Au (∥ c)", "relative_intensity": 12, "raman_active": false, "kinetic_energy": "S 93%", "motion": "stretches La–S and Y–S"}, {"frequency_cm-1": 300, "symmetry": "Eu (⊥ c)", "relative_intensity": 18, "raman_active": false, "kinetic_energy": "S 92%", "motion": "stretches La–S"}, {"frequency_cm-1": 300, "symmetry": "Eg", "relative_intensity": null, "raman_active": true, "kinetic_energy": "S 98%", "motion": "stretches La–S"}, {"frequency_cm-1": 310, "symmetry": "Ag", "relative_intensity": null, "raman_active": true, "kinetic_energy": "S 97%"}, {"frequency_cm-1": 330, "symmetry": "Ag", "relative_intensity": null, "raman_active": true, "kinetic_energy": "S 98%"}]}, "ground_state": {"method": "r²SCAN+rVV10", "program": "dft", "energy_above_hull_meV_per_atom": 64, "magnetic_order": "none"}, "notes_on_the_results": {"notes": ["The Born charges, as means over directions and each element's atoms, are 3.93 for La, 3.89 for Y and −2.61 for S. A line's dipole needn't follow from the mean Born charges, since their principal values run from 2.70 to 4.73 for Y and from −3.28 to −1.75 for S."]}, "run_times": {"this_property": ["r²SCAN+rVV10 finite-difference Γ-point phonons with their ground state (20 atoms, 3×3×3 k-mesh): 2.7 min on 16 vCPUs (AMD EPYC).", "r²SCAN DFPT permittivity and Born charges with their ground state (20 atoms, 3×3×3 k-mesh, further k-points of its own for the field's response): 26 s on 16 vCPUs (AMD EPYC).", "Together these used 50 vCPU-minutes."]}}